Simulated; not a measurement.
{"subject": "a clean grain boundary", "material": "Zr (hcp)", "boundary": "Σ7 (41-50)[0001] symmetric tilt boundary", "method": "Plane-wave PAW DFT in our DFT code, at 0 K, without vibrations or spin–orbit coupling. The cell is a periodic bicrystal of 90 atoms, with two equivalent boundaries about 14 Å apart. r²SCAN relaxed its atoms (to 0.01 eV/Å, from a shaken start in place of the program's test for saddles) and its third vector, with the other two held at r²SCAN's bulk lattice. The boundary's energy is the bicrystal's excess over the perfect crystal, on the same k-points in the plane. The work of separation is the energy to part one boundary into two faces in the same repeat, so it has no plastic work and no larger reconstruction. The faces are as the cut leaves them, and may keep part of the boundary. r²SCAN relaxed the faces on a coarser mesh, and their energy is on the bicrystal's. The values in PBEsol and RPBE are single points on r²SCAN's structures, scaled evenly to each method's own bulk volume. The bicrystal's mesh has 48 k-points, a Gaussian smearing of 0.15 eV is extrapolated to none, and the smooth cutoff's middle is 450 eV in r²SCAN, 450 eV in PBEsol and 450 eV in RPBE. The search for lower electronic states was on for these energies.", "search": "Potentials only proposed the structures. 15,797 trials, many with annealing, varied the grains' slide and the boundary's number of atoms, in repeats of up to 2 coincidence cells. Most ran on the learned potential NEP89, and the learned potential PET-MAD ranked the best. The first two searches, which were independent, ended on the same energy. r²SCAN relaxed 7 candidates, and this is the lowest that ended soundly, or the simplest within 0.003 J/m² plus 0.7% of it. The cut is the weakest that the potential found among 69 flat and wavy ones, with the two weakest compared in r²SCAN.", "lab_check": "This sort missed its lab check, of clean boundaries in metals. The median of three of our higher-energy boundaries stood for a polycrystal. The energies were measured hot, and ours are at 0 K. Works of separation are unchecked.", "our_tests": "These are of samples from all our crystals. Of 62 boundaries searched again, about three times as long and from other seeds, 4 fell by 3 to 5% in energy and no other by over 1%. In 30, grains 1.7 times as thick changed the energy by 1.3% on average (at most 6.5%), and the excess volume by 0.03 Å (10% of its mean). Relaxing 13 again, with no symmetry and the program's own tolerances and test for saddles, left 12 within 0.5%, while one grain of the other transformed. On six, VASP's r²SCAN was within 3% of our DFT code's in the work of separation, and in the energy within 4%, or 0.003 J/m² for a twin of 0.02.", "doubts": ["In our r²SCAN single points the ω phase lies about 15 meV an atom below hcp, so an ω-like core would be favoured.", "Some of these results are doubtful; see the notes after them."], "geometry": {"relation": "The upper grain is the lower one turned by 180° about the boundary's normal.", "disorientation_deg": 21.8, "lower_grain's_directions": {"x": "[0001]", "y": "[2-310]"}, "r²SCAN_lattice_constants_A": [3.245, 3.245, 5.154], "in_series": ["symmetric tilt about [0001], at 38.2° (the tilt angle, which is 0° on (11-20))", "twins by 180° about the boundary's normal"]}, "boundary_energy_J_m2": {"r²SCAN": 0.525, "PBEsol": 0.451, "RPBE": 0.518}, "work_of_separation_J_m2": {"r²SCAN": 3.37, "PBEsol": 3.57, "RPBE": 2.92}, "agreement": "The methods agree on the sign of the boundary's energy, and span 14% of r²SCAN's value. The methods agree on the sign of the work of separation, and span 19% of r²SCAN's value.", "r²SCAN_plain_faces": {"about": "r²SCAN relaxed the perfect crystal's slab, 14 Å thick or more and in its smallest repeat, at the flat cut on this plane that the potential found weakest. Where the grains' planes differ, it's the mean of their two slabs. The work to those faces is the work of that cleaving less the boundary's energy.", "work_of_cleaving_the_perfect_crystal_J_m2": 3.72, "work_of_separation_to_those_faces_J_m2": 3.2}, "r²SCAN_form": {"about": "A bond joins atoms within 3.9 Å. An atom is disturbed if its nearest shells, of twelve or more atoms, lie, as a root mean square, over a tenth of the shortest bond from their places in either grain. A hole's radius is the distance from its middle to the nearest nucleus. Counts are for one boundary.", "excess_volume_A3_per_A2": 0.08, "repeat_in_coincidence_cells": 1, "repeat's_area_A2": 76.6, "the_boundary's_plane_is": "a mirror", "disturbed_atoms_per_nm2": 40.4, "net_bonds_missing_per_nm2": 0.0, "bonds_cut_in_separation_per_nm2": 39.1, "shortest_distances_A": {"bicrystal": {"Zr–Zr": 2.86}, "bulk": {"Zr–Zr": 3.19}}, "roomiest_hole's_radius_A": {"bicrystal": 2.23, "bulk": 2.27}}, "r²SCAN_sites": {"about": "The 12 most disturbed of the boundary's unlike sites, and then the bulk's.", "columns": ["element", "height_over_the_boundary_A", "in_each_repeat", "bonds", "shortest_bond_A", "mean_bond_A", "voronoi_volume_A3"], "rows": [["Zr", 0.0, 1, 13, 2.86, 3.27, 23.4], ["Zr", 0.0, 1, 11, 2.94, 3.17, 22.6], ["Zr", 0.0, 1, 12, 2.99, 3.27, 24.2], ["Zr", 0.0, 1, 13, 3.12, 3.31, 25.0], ["Zr", 0.0, 1, 11, 2.94, 3.22, 23.8], ["Zr", 1.49, 2, 13, 2.86, 3.27, 23.3], ["Zr", 1.54, 2, 12, 2.87, 3.29, 24.1], ["Zr", 1.5, 2, 11, 2.98, 3.15, 22.7], ["Zr", 1.58, 2, 11, 2.87, 3.19, 23.2], ["Zr", 1.64, 2, 14, 3.07, 3.35, 25.1], ["Zr", 3.12, 2, 13, 3.01, 3.3, 24.3], ["Zr", 3.0, 2, 11, 2.99, 3.15, 22.7], ["Zr", "bulk", null, 12, 3.19, 3.22, 23.5]]}, "r²SCAN_other_forms": [{"repeat_in_coincidence_cells": 1, "boundary_energy_J_m2": 0.569, "excess_volume_A3_per_A2": 0.06}, {"repeat_in_coincidence_cells": 1, "boundary_energy_J_m2": 0.588, "excess_volume_A3_per_A2": 0.08}], "r²SCAN_structure": {"about": "The relaxed bicrystal, in Cartesian Å. One boundary lies at z = 13.88, and the other at about 0.", "cell": [[5.154, 0.0, 0.0], [0.0, 14.871, 0.0], [0.0, 0.0, 27.76]], "atoms": ["Zr 3.84 13.85 0.00", "Zr 3.73 2.10 0.00", "Zr 3.93 5.09 0.00", "Zr 1.34 6.53 0.00", "Zr 1.28 9.54 0.00", "Zr 1.22 3.56 1.49", "Zr 3.86 10.98 1.50", "Zr 1.43 0.50 1.54", "Zr 1.26 12.51 1.58", "Zr 3.87 7.92 1.64", "Zr 1.31 9.61 2.85", "Zr 3.84 4.85 3.00", "Zr 3.92 1.84 3.12", "Zr 1.28 6.53 3.19", "Zr 3.83 13.61 3.36", "Zr 1.32 3.44 4.34", "Zr 3.87 10.21 4.50", "Zr 1.26 0.34 4.59", "Zr 1.27 12.08 4.81", "Zr 3.86 7.10 4.97", "Zr 1.29 8.77 5.78", "Zr 3.87 3.83 6.01", "Zr 3.86 0.75 6.25", "Zr 1.28 5.68 6.36", "Zr 3.87 12.47 6.58", "Zr 1.29 2.40 7.30", "Zr 3.87 9.19 7.52", "Zr 1.30 14.12 7.63", "Zr 1.28 11.04 7.87", "Zr 3.86 6.10 8.10", "Zr 1.29 7.77 8.91", "Zr 3.88 2.79 9.07", "Zr 3.90 14.53 9.29", "Zr 1.28 4.66 9.38", "Zr 3.83 11.43 9.54", "Zr 1.33 1.26 10.52", "Zr 3.88 8.34 10.69", "Zr 1.24 13.03 10.76", "Zr 1.31 10.02 10.88", "Zr 3.84 5.26 11.03", "Zr 1.29 6.95 12.24", "Zr 3.89 2.36 12.30", "Zr 3.72 14.37 12.34", "Zr 1.29 3.89 12.38", "Zr 3.93 11.31 12.39", "Zr 1.31 1.02 13.88", "Zr 1.43 12.77 13.88", "Zr 1.22 9.78 13.88", "Zr 3.82 8.34 13.88", "Zr 3.88 5.33 13.88", "Zr 3.93 11.31 15.37", "Zr 1.29 3.89 15.38", "Zr 3.72 14.37 15.42", "Zr 3.89 2.36 15.46", "Zr 1.29 6.95 15.52", "Zr 3.84 5.26 16.73", "Zr 1.31 10.02 16.88", "Zr 1.24 13.03 17.00", "Zr 3.88 8.34 17.07", "Zr 1.33 1.26 17.24", "Zr 3.83 11.43 18.22", "Zr 1.28 4.66 18.38", "Zr 3.90 14.53 18.47", "Zr 3.88 2.79 18.69", "Zr 1.29 7.77 18.85", "Zr 3.86 6.10 19.66", "Zr 1.28 11.04 19.89", "Zr 1.30 14.12 20.13", "Zr 3.87 9.19 20.24", "Zr 1.29 2.40 20.46", "Zr 3.87 12.47 21.18", "Zr 1.28 5.68 21.40", "Zr 3.86 0.75 21.51", "Zr 3.87 3.83 21.75", "Zr 1.29 8.77 21.98", "Zr 3.86 7.10 22.79", "Zr 1.27 12.08 22.95", "Zr 1.26 0.34 23.17", "Zr 3.87 10.21 23.26", "Zr 1.32 3.44 23.42", "Zr 3.83 13.61 24.40", "Zr 1.28 6.53 24.57", "Zr 3.92 1.84 24.64", "Zr 3.84 4.85 24.76", "Zr 1.31 9.61 24.91", "Zr 3.87 7.92 26.12", "Zr 1.26 12.51 26.18", "Zr 1.43 0.50 26.22", "Zr 3.86 10.98 26.26", "Zr 1.22 3.56 26.27"]}, "notes_on_the_results": {"doubts": ["Few or none of the search's random starts led straight to this form, so a lower one may well exist.", "With all its atoms free, the cleaved cell's thin grains or its second boundary changed, and r²SCAN's work of separation was 2.58 J/m². So the half of it around that boundary was held, which can leave the work a few per cent high.", "On the final mesh the cleaved cell has a force of 0.5 eV/Å left, counting its held atoms.", "The grains are distorted even in their middles (an atom's neighbours lie up to 0.31 Å from their places), so the two boundaries interact. ", "Its other forms may differ from it only in their grains' thickness.", "69% of the cell's atoms fit neither grain, so this is a wide layer, perhaps of another phase, whose energy needn't be a sharp boundary's and may depend on the cell.", "In r²SCAN and RPBE the cleaved cell is spin-polarised."]}, "run_times": ["search for the boundary's low forms, on the learned potential NEP89 (in LAMMPS) and the learned potential PET-MAD, 6 runs: 888 to 1,302 s each on 16 vCPUs (AMD EPYC, Intel Xeon).", "r²SCAN relaxation of the bulk, in our DFT code (2 atoms): 30 s on 16 vCPUs (AMD EPYC).", "r²SCAN relaxation of one form of the boundary, with single points of it and of the perfect crystal, in our DFT code, 7 runs (82 to 158 atoms): 27 to 41 s each on one H100.", "r²SCAN single points of the bicrystal and the perfect crystal, in our DFT code (90 atoms): 81 s on one H100.", "search for the weakest cut, on the learned potential PET-MAD, 2 runs (90 atoms): 86 to 141 s each on 16 vCPUs (AMD EPYC).", "r²SCAN relaxation and single point of the cleaved cell, in our DFT code, 4 runs (90 atoms): 269 to 385 s each on one H100.", "PBEsol relaxation of the bulk, in our DFT code (2 atoms): 18 s on 16 vCPUs (AMD EPYC).", "PBEsol single points of the bicrystal and the perfect crystal, in our DFT code (90 atoms): 599 s on 16 vCPUs (Intel Xeon).", "PBEsol single point of the cleaved cell, in our DFT code (90 atoms): 52 s on one H100.", "RPBE relaxation of the bulk, in our DFT code (2 atoms): 19 s on 16 vCPUs (AMD EPYC).", "RPBE single points of the bicrystal and the perfect crystal, in our DFT code (90 atoms): 660 s on 16 vCPUs (Intel Xeon).", "RPBE single point of the cleaved cell, in our DFT code (90 atoms): 59 s on one H100.", "r²SCAN single points of the bicrystal and the perfect crystal, in our DFT code, 2 runs (82 to 84 atoms): 1,599 to 3,335 s each on 16 vCPUs (Intel Xeon).", "search for the perfect crystal's weakest flat cut, on the learned potential PET-MAD (46 atoms): 29 s on 8 vCPUs (AMD EPYC).", "r²SCAN relaxation and single point of the cleaved cell, in our DFT code (46 atoms): 3,144 s on 16 vCPUs (AMD EPYC)."]}